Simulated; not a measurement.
{"formula": "Ca2NiPoO6", "space_group": "P2_1/c", "property": "magnetic ordering temperature, exchange couplings and magnons", "method": {"name": "r²SCAN+U (U = 2.4 eV on Ni) fit to collinear orders' energies, with a classical Monte Carlo", "program": "The DFT code and UppASD 6.0.2", "known_error": "On oxides and fluorides with a U it was mostly too low, and came within a quarter of the measured ordering temperature for 7 of 9 in our first test but only 1 of 11 in a second, where it gave 0.1 to 2 times the measured one, and it was far too high for a ferromagnetic iodide."}, "notes": ["The couplings are from the energies of collinear orders, with the relaxed crystal held. 17 runs were made, in cells of up to 40 atoms. The k-meshes have 16 to 36 points.", "The Curie–Weiss temperature is much rougher than an ordering temperature, and can have the wrong sign where couplings compete.", "A coupling's neighbours are the number of such pairs that an atom of its first site has, on average.", "With the same couplings, quantum spins S would have mean-field and Curie–Weiss temperatures (S + 1)/S times as large as these classical ones.", "With a U the couplings and magnons may still be too strong. Classical spins order too low, which can hide that in the temperature.", "The values leave out spin–orbit coupling.", "The remaining notes are on the crystal's structure and ground state.", "Nearly all the compounds of Po from which the hull is built are copies of like elements' compounds, so a missing competing phase is likelier than usual.", "In our tests on oxides of divalent Mn or Ni, the gap in r²SCAN with a U was mostly too narrow, by up to 1.8 eV.", "r²SCAN+U can choose the wrong magnetic order, or give one to a crystal that really has none."], "caution": "Some of these results are doubtful; see the notes after them.", "structure": {"cell": {"a": 5.505, "b": 5.694, "c": 9.528, "beta": 124.44}, "sites": [["Ca", "4e", 0.2301, 0.0583, 0.7471], ["Ni", "2a", 0, 0, 0], ["Po", "2d", 0.5, 0, 0.5], ["O", "4e", 0.1472, 0.1987, 0.4482], ["O", "4e", 0.2472, 0.7046, 0.4426], ["O", "4e", 0.3571, 0.04, 0.2507]], "relaxed_in": "r²SCAN+U (U = 2.4 eV on Ni)", "starting_structure": "a guess, made by putting other elements into another crystal's structure, with its cell estimated from like compounds, by learned potentials and a fit to DFT's volumes"}, "values": {"neel_temperature_K": 32, "mean_field_temperature_K": 52, "curie_weiss_temperature_K": -75, "model_keeps_the_order": true, "magnon_bandwidth_meV": 20, "fastest_magnon_speed_km_per_s": 12, "mean_spins_with_what_they_induce_μB": {"Ni": 2.0}, "chief_couplings": [{"pair": "Ni–Ni", "distance_Å": 5.51, "neighbours": 2, "spins": "opposed", "J_meV": -1.58}, {"pair": "Ni–Ni", "distance_Å": 5.55, "neighbours": 4, "spins": "half opposed", "J_meV": -1.6}, {"pair": "Ni–Ni", "distance_Å": 5.61, "neighbours": 4, "spins": "half opposed", "J_meV": -2.01}, {"pair": "Ni–Ni", "distance_Å": 5.69, "neighbours": 2, "spins": "opposed", "J_meV": -3.04}, {"pair": "Ni–Ni", "distance_Å": 7.86, "neighbours": 2, "spins": "parallel", "J_meV": 0.67}, {"pair": "Ni–Ni", "distance_Å": 7.92, "neighbours": 2, "spins": "parallel", "J_meV": 1.43}]}, "ground_state": {"method": "r²SCAN+U", "program": "dft", "energy_above_hull_meV_per_atom": 17, "magnetic_order": "antiferromagnetic"}, "notes_on_the_results": {"notes": ["They are fitted to E = −Σ J e·e over pairs of unit vectors, so a positive J favours parallel spins. There are 6 couplings, out to 7.9 Å, which take in those of longer bonds. The fit has no separate term for one bond within that reach, at 7.92 Å, so its coupling is either missing or taken in by others. The fit misses the energies by 0.05 meV per spin, where those energies span 16 meV per spin.", "All of one atom's couplings add up to: Ni +13.5 meV. In such a sum each counts as positive where it favours this order. In the model, parallel spins lie 16 meV per spin above this order, with the structure held.", "In the model this order is stable against every small turn, so no spiral, canting or other order lies lower.", "Couplings that oppose this order cancel 35% of those that favour it. The Monte Carlo's figure is sensitive to errors in that share.", "The magnons are from linear spin-wave theory without anisotropy. The lowest branch's long waves travel at up to 3.3 km/s. Another branch, with little or no gap, reaches 12 km/s, by the same theory in our own scripts. The second is taken as the magnons' speed."]}, "run_times": {"this_property": ["r²SCAN+U single point, 16 runs (spin-polarised): from 27 s (40 atoms, 16 k-points) to 70 s (40 atoms, 18 k-points) on 16 vCPUs, summing to 11 min.", "r²SCAN+U single point (20 atoms, 36 k-points, spin-polarised): 79 s on 4 vCPUs (Intel Xeon).", "UppASD, classical Heisenberg Monte Carlo temperature scan with the model's ground state and spin waves (4 spins and 32 couplings per cell, supercells of some thousands of spins): 14 s on 16 vCPUs (Intel Xeon).", "Together these used 3.1 vCPU-hours."]}}